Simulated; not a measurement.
{"formula": "Sc2ZrIr9", "space_group": "P4/mmm", "property": "optical response and colour of a metal", "method": {"name": "r²SCAN", "program": "dft", "known_error": "In our tests on 21 metals, its reflectance near 633 nm missed the measured one by 4 percentage points in the median, but by 19 to 28 in copper, TiN and AuAl₂, and in an earlier test by 38 in VN."}, "notes": ["The spectrum is that of independent particles, without local fields or spin–orbit coupling. The free electrons' damping isn't calculated, but taken as 0.1 eV. The transitions between bands are smeared by 0.1 eV, and their lifetimes, which would smooth peaks and dips, are left out.", "A reflectance is a flat surface's at normal incidence, and the colour is that of its mirror reflection in daylight. They and ε are means over polarisations. The film is free-standing and has that mean ε, and the sunlight is AM1.5G. The sphere is far smaller than the wavelength, and a value for a range is a mean over photon energy. The dip is the lowest clear local minimum from 390 to 750 nm, and its place is only rough.", "The lowest plasmon is taken as the first energy at which ε₁ rises through zero with an ε₂ under 2, or under 5 if that zero is sharp. The strongest peak of energy loss can lie far higher. Over 8 eV ε₁ often grazes zero, so the plasmon can be many eV wide, and another zero could have counted. Its energy hasn't been tested against measurement."], "structure": {"cell": {"a": 3.935, "c": 11.768}, "sites": [["Sc", "2g", 0, 0, 0.3347], ["Zr", "1a", 0, 0, 0], ["Ir", "1c", 0.5, 0.5, 0], ["Ir", "2e", 0, 0.5, 0.5], ["Ir", "2h", 0.5, 0.5, 0.3338], ["Ir", "4i", 0, 0.5, 0.1682]], "relaxed_in": "r²SCAN", "starting_structure": "a guess, made by putting other elements into another crystal's structure, and relaxing or resizing it with learned potentials"}, "values": {"unscreened_plasma_energy_of_free_electrons_eV": 5.86, "least_unscreened_plasma_energy_over_polarisations_eV": 5.55, "polarisation_of_plasmon_and_onset": "none, as they are those of the mean ε", "lowest_plasmon_eV": 13.04, "interband_onset_eV": null, "reflectance_percent": {"450 nm": 46, "550 nm": 61, "633 nm": 63, "650 nm": 63}, "permittivity_at_633_nm": {"ε1": -6.4, "ε2": 28}, "dip_in_reflectance": {"wavelength_nm": 450, "reflectance_percent": 46}, "interband_ε2": {"0.5 eV": 47, "0.75 eV": 52, "1 eV": 64, "1.25 eV": 53, "1.5 eV": 28, "2 eV": 27, "3 eV": 18, "5 eV": 12}, "plasmonic_quality_−ε1/ε2_at_633_nm": 0.23, "colour_CIELAB": {"L*": 82, "a*": -2, "b*": 11, "C*": 12}, "sunlight_absorbed_by_an_opaque_piece_percent": 34, "daylight_through_a_10_nm_film_percent": 19, "width_of_hyperbolic_range_eV": 0.0, "absorption_of_a_small_sphere_in_water_um2_per_um3": {"400 to 700 nm": 13, "700 to 1350 nm": 3.5}, "mean_interband_ε2_from_800_to_2500_nm": 52}, "ground_state": {"method": "r²SCAN", "program": "dft", "energy_above_hull_meV_per_atom": 10, "magnetic_order": "none"}, "notes_on_the_results": {"notes": ["The free electrons' plasma energy is 5.86 eV (6.0 across c and 5.5 along c). The mean ε₁ first rises through zero at 2.68 eV, but with an ε₂ of 14 that is too damped to count as a plasmon. The lowest zero that is sharp, or has little loss, is the plasmon at 13.04 eV.", "Up to 8 eV, the mean ε₂ of the transitions between bands has local peaks of 73 at 1.1 eV and 24 at 3.8 eV. It is already over 1 at 0.3 eV, the lowest energy that is looked at, so no onset is given. A clear window, in which it stays under 1 just above the plasmon, is looked for only where the plasmon lies under 5 eV.", "Between 0.5 and 5 eV, a small sphere of it in water absorbs with its most prominent peak at 2.64 eV, where its cross-section for each volume is 20 μm² per μm³ and ε is −2.2 + 13i for the polarisation that absorbs most. By 5 eV that cross-section has risen further, to 36. The sphere's plasmon needs ε₁ near −3.5 and a small ε₂."]}, "run_times": {"this_property": ["r²SCAN single point with independent-particle optics (12 atoms, 324 k-points, 162-point k-mesh for the optics, 213 bands, k·p interpolation between the k-points): 3.0 min on 4 vCPUs (AMD EPYC)."]}}